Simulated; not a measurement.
{"step": "CHNH2* → NH2* + CH*", "face": "Co(0001)", "about": "Part of a network of reactions for the thermal atomic layer deposition of Co on itself. The slab was cut from the crystal at rev-vdW-DF2's lattice (a = 2.478, c = 4.003 Å), and is 6.0 Å thick, with its lowest 50% of atoms held. It's a magnet in rev-vdW-DF2, with up to 1.7 μB on an atom, and the learned potentials that proposed its structures take no spin. In rev-vdW-DF2's tests of this slab with Cl, CO and an adatom, a finer k-mesh than the energies' moved an energy of adsorption by up to 0.02 eV (1.2%), a wider cell (where the site was the same) by 0.01 eV (0.7%), and more held layers by 0.02 eV (0.9%), where the percentages are of those energies' mean size. r²SCAN+rVV10 makes the clean slab a stronger magnet than rev-vdW-DF2 does (1.80 μB an atom against 1.67), and can stand apart on it: counted from CH₄ and H₂, it puts a C atom 0.67 eV higher, against at most 0.13 on the pure metals without spin.", "method": "Plane-wave PAW DFT in our DFT code. rev-vdW-DF2 made the structures and vibrations, from starts that learned potentials proposed, and r²SCAN+rVV10, optB88-vdW and RPBE are single points on those structures. optB88-vdW is close kin to rev-vdW-DF2, so their agreement shows little, and RPBE has no dispersion, so it binds large fragments too weakly. A star marks what is adsorbed. Each fragment is alone in its cell on a clean face, where a film that grows is crowded and rough. Energies are electronic, with no zero-point energy unless they say so. The slab is Co64, with its lowest 32 atoms held, in a cell of 0.85 nm² by 22.5 Å, with a dipole correction. Its k-mesh is 2×2 shifted for structures and 3×3 shifted for energies, which are extrapolated from a Gaussian smearing of 0.2 eV. Each energy had a search for lower electronic states. rev-vdW-DF2's also tested for a magnet, and the other methods have spin only where it found one. Wavenumbers are with the slab held still, so by the reduced mass the stretch of a bond to one of its atoms is too low, by up to about half where that atom is much the lighter. Reactants and products are each at their lowest found, and apart, from runs that aren't among those timed here. Atoms count as bonded within 1.22 times the sum of their covalent radii plus 0.1 Å, and hollows of different stacking aren't told apart.", "search": "The learned potential PET-MAD began 18 scans and 40 guesses with the bonds half made, and refined the lowest, which it also tried at 24 other places. Another learned potential climbed from 32 copies of the lowest tops. DFT tried 4 of the lowest paths, and a lower one may exist. Moves between sites and conformers are taken to be faster than the step. One calculator jumped between all these structures, which is the likely cause of any warning on its trajectory's energy.", "known_errors": ["Against 15 barriers of small molecules on Ru, Rh, Ir and NiAl, derived from measurements (three are those of functionals that match molecular beams, one of them RPBE), the mean absolute error was 0.41 eV (46% of the mean size) in rev-vdW-DF2, 0.50 (55%) in r²SCAN+rVV10, 0.35 (39%) in optB88-vdW and 0.16 (18%) in RPBE. On average rev-vdW-DF2 put the 7 from the gas 0.56 eV (77%) too low, the 5 splittings on the surface 0.29 eV (31%) too low and the 3 recombinations 0.28 eV (22%) too high. In rev-vdW-DF2, 29 differences between them of over 0.2 eV (0.87 on average) were 58% off, and 86% had the right sign. So rev-vdW-DF2 missed our pass mark (0.2 eV and 25%, with differences under 50% off and 85% right in sign). RPBE met it. Trends between faces are barely tested. No measured case had a halogen, a precursor or a large ligand, or was on Mo or a silicide.", "A random 162 steps were searched again on PET-MAD alone, about three times as hard and from another seed. In rev-vdW-DF2 its top was over 0.1 eV lower (about 14% of a typical barrier) in 24, and that much higher in 11. Only 10 of the lower ones were converged saddles that lead to the products, and those were at most 0.5 eV lower.", "As a test of the program alone, VASP made r²SCAN+rVV10 single points on the same structures for 1099 steps of smaller fragments without spin. Its barriers differed from our DFT code's by a mean 0.004 eV (0.6% of their mean size), and by at most 0.03."], "outcome": "The top is a saddle that was converged on DFT's forces, with a negative curvature along its mode. DFT relaxations from its two sides gave the structures before and after it. Those could stop at 0.05 eV/Å, so either may be a shelf and no true minimum.", "top_above_the_reactants_eV": {"rev-vdW-DF2": 0.77, "r²SCAN+rVV10": 1.02, "optB88-vdW": 0.73, "RPBE": 0.77, "range": "0.29 eV, 35% of their mean size (0.29 eV without RPBE)"}, "reaction_energy_eV": {"rev-vdW-DF2": -0.5, "r²SCAN+rVV10": -0.35, "optB88-vdW": -0.57, "RPBE": -0.48, "range": "0.22 eV, 46% of their mean size (0.22 eV without RPBE)", "signs": "agree"}, "rates": {"about": "By transition-state theory, at kT/h over the highest in free energy of the top and the two sides, with no tunnelling, diffusion or count of equivalent paths. Where two fragments meet, a constant is per site, and is to be multiplied by both coverages. The adsorbate's atoms vibrate harmonically on a rigid slab, with imaginary modes and those under 50 cm⁻¹ raised to that, which understates the entropy of what is loosely bound.", "°C": [200, 300, 400], "forward": {"rev-vdW-DF2_zero_point_change_to_the_top_eV": -0.08, "rev-vdW-DF2_prefactor_over_the_top_at_300_°C_per_s": "1.7e+13", "log10_rate_constant_per_s": {"rev-vdW-DF2": [5.7, 7.1, 8.1], "r²SCAN+rVV10": [3.1, 4.9, 6.2], "optB88-vdW": [6.2, 7.5, 8.4], "RPBE": [5.8, 7.1, 8.1], "range": [3.1, 2.6, 2.2], "range_without_RPBE": [3.1, 2.6, 2.2]}}, "backward": {"rev-vdW-DF2_zero_point_change_to_the_top_eV": -0.02, "rev-vdW-DF2_prefactor_over_the_top_at_300_°C_per_s": "1.4e+13", "log10_rate_constant_per_s": {"rev-vdW-DF2": [-0.3, 2.1, 3.8], "r²SCAN+rVV10": [-1.3, 1.2, 3.1], "optB88-vdW": [-0.5, 1.9, 3.6], "RPBE": [0.0, 2.4, 4.0], "range": [1.3, 1.2, 0.9], "range_without_RPBE": [1.0, 0.9, 0.7]}}}, "in_rev-vdW-DF2": {"apart": {"CHNH2*": "C to 3 Co; N to 1 Co", "CH*": "C to 3 Co", "NH2*": "N to 2 Co"}, "along_the_path": {"before": {"eV_against_the_top_on_the_structures_mesh": -0.72, "parting_C1–N3_Å": 1.48, "bonded": "C to 2 Co; N to 1 Co"}, "top": {"eV_against_the_top_on_the_structures_mesh": 0.0, "parting_C1–N3_Å": 1.96, "bonded": "C to 3 Co; N to 1 Co"}, "after": {"eV_against_the_top_on_the_structures_mesh": -1.3, "parting_C1–N3_Å": 2.84, "bonded": "C to 3 Co; N to 2 Co"}}, "at_the_top": {"bonds_to_the_slab_Å": {"C1–Co(s)": [1.89, 1.89, 1.96], "N3–Co(s)": [1.89]}, "own_bonds_Å": {"C1–H2": 1.1, "N3–H4": 1.02, "N3–H5": 1.02}, "bader_charge_e": -0.58, "bader_charges_e": {"C1": -0.45, "H2": 0.08, "N3": -0.96, "H4": 0.37, "H5": 0.37}, "work_function_eV": {"clean": 5.21, "with_it": 4.41}, "d_band_centre_of_the_bonded_atoms_when_clean_eV": -1.39, "moment_of_the_cell_μB": {"clean": 106.89, "with_it": 105.06}, "largest_move_of_a_slab_atom_Å": 0.09, "wavenumbers_cm-1": "392i 70 246 385 440 480 495 555 590 717 922 1475 2996 3372 3488", "structure_Å": "C1 0.00 0.00 1.29; H2 -0.03 -0.40 2.31; N3 0.01 1.84 1.95; H4 -0.83 1.95 2.52; H5 0.86 1.95 2.51; Co(s) -1.29 -0.62 0.05; Co(s) 1.28 -0.62 0.05; Co(s) 0.00 1.55 0.09"}}, "run_times": ["a search for a fragment's poses with the learned potential PET-MAD (69 atoms): 129 s on 16 vCPUs (Intel Xeon).", "a search for a step's saddles with the learned potential PET-MAD (69 atoms): 418 s on 16 vCPUs (AMD EPYC).", "rev-vdW-DF2 search for a saddle and its ends in our DFT code, with the learned potential PET-MAD choosing the steps, 2 runs (69 atoms): 449 to 1,509 s each on 16 vCPUs (AMD EPYC).", "rev-vdW-DF2 relaxation of a slab in our DFT code (64 atoms): 82 s on 16 vCPUs (Intel Xeon).", "rev-vdW-DF2 single point on a slab in our DFT code, with a search for lower electronic states, 3 runs (64 to 69 atoms): 138 to 350 s each on 16 vCPUs (Intel Xeon).", "r²SCAN+rVV10 single point on a slab in our DFT code, with a search for lower electronic states, 2 runs (64 to 69 atoms): 241 to 408 s each on 16 vCPUs (AMD EPYC, Intel Xeon).", "optB88-vdW single point on a slab in our DFT code, with a search for lower electronic states, 2 runs (64 to 69 atoms): 142 to 277 s each on 16 vCPUs (AMD EPYC, Intel Xeon).", "RPBE single point on a slab in our DFT code, with a search for lower electronic states, 2 runs (64 to 69 atoms): 124 to 201 s each on 16 vCPUs (AMD EPYC).", "searches for saddles and their ends with a learned potential, and not DFT (69 atoms): 9 s on one shared H100.", "rev-vdW-DF2 force constants of an adsorbate by finite differences in our DFT code (69 atoms): 490 s on 16 vCPUs (AMD EPYC)."]}